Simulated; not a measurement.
{"reaction": "Ga(EtCp)3 → Ga(EtCp)2 + EtCp", "what": "Loss of EtCp from tris(ethylcyclopentadienyl)gallium as a radical, in the gas", "ligands": {"EtCp": "ethylcyclopentadienyl"}, "about": "Each species is calculated as one uncharged molecule in vacuum, in its lowest form found, whatever its form in a real solid, liquid or vapour. Molecules are chosen to fill series, and some have never been made.", "series": ["Loss of EtCp from M(EtCp)3 as a radical, in the gas", "Loss of X from GaX3 as a radical, in the gas"], "method": {"program": "The DFT code, in Gaussian basis sets, with all electrons and scalar relativity (X2C).", "structures": "Shapes, conformers and spins were searched with the learned potential OrbMol-v2. The lowest few of each spin were then relaxed in PBE0-D3(BJ), which also gave the harmonic vibrations. That used x2c-TZVPPall on C and H, and the energies' basis on other atoms.", "energies": "Single points on those structures, each with a search for lower electronic states, in x2c-TZVPPall (quadruple zeta from K on) with added diffuse functions, and with no counterpoise correction. Open shells are unrestricted, and so is a singlet where that lowers it. Each species has the spin that is lowest in ωB97M-V, which is the main method. ωB97M(2) is a double hybrid.", "thermal_terms": "An ideal gas at 1 bar, of rigid rotors with PBE0-D3(BJ)'s unscaled harmonic vibrations. The entropy of modes under about 100 cm⁻¹ is damped by Grimme's formula. Only one conformer counts, so entropies and free energies of floppy molecules are rough. All the methods share these terms, and the spin–orbit shift.", "charges_and_bond_orders": "Intrinsic charges and spin populations come from the DFT code's own form of intrinsic atomic orbitals, and bond orders are Wiberg–Mayer indices in similar orbitals.", "spin_orbit_coupling": "Only degenerate radicals' first-order lowering is counted, from their PBE0 orbitals, or for a free atom from the DFT code's built-in PBE atom."}, "check_against_measurements": "This reaction counts as unchecked, as the check had too few cases like it. On 36 measured main-group bond enthalpies (nearly all to H, halogens or alkyls, and none of them to Ga or In), ωB97M-V is off by a mean of 10 kJ/mol (3.1%), and passes the marks that were set beforehand.", "check_of_the_search": "Of 139 random reactions that were searched again, with 2.5 times the effort and other random starts, 0 of 263 species and 2 of 32 saddles came out over 4 kJ/mol lower. The largest fall in a barrier was 41 kJ/mol (13%). The reaction enthalpies moved by a mean of 0.1 kJ/mol (0.04%). That leaves out 1 whose repeat hadn't ended.", "products_less_reactants": {"enthalpy_at_298_K_kJ_per_mol": {"ωB97M-V": 253.5, "PBE0-D3(BJ)": 249.1, "r²SCAN-D4": 238.4, "ωB97M(2)": 265.3}, "agreement": "The 4 values agree on its sign. They span 27 kJ/mol, or 11% of ωB97M-V's.", "its_parts_kJ_per_mol": {"ωB97M-V electronic energy": 265.5, "spin–orbit shift": 0.0, "PBE0-D3(BJ) zero-point energy": -13.8, "heating to 298 K": 1.8}, "PBE0-D3(BJ)_entropy_at_298_K_J_per_mol_K": 224, "ωB97M-V_Gibbs_energy_at_1_bar_kJ_per_mol": {"298 K": 187, "500 K": 139, "700 K": 91}, "D3(BJ)_dispersion's_part_of_PBE0's_value_kJ_per_mol": 37.5}, "the_broken_bond_in_PBE0-D3(BJ)": {"ligand": "EtCp", "binds": "by 1 of its 5 possible donor atoms", "distances_Å": {"Ga–C": [2.019, 2.655, 2.682, 3.342, 3.349]}, "sum_of_those_bonds'_orders": 0.9, "relaxed_force_constant_N_per_m": 168, "ligand's_intrinsic_charge_e": -0.32, "ligand's_Bader_charge_e": -0.44, "electronic_energy_to_part_the_unrelaxed_fragments_kJ_per_mol": 315, "their_relaxation_afterwards_kJ_per_mol": {"the rest": -14, "the ligand": -40}}, "ceilings_on_the_rate": {"method": "A rough ceiling, as no path was searched: the equilibrium constant, times the rate at which the two products would rejoin if every collision of hard spheres 5 Å across did so, and at most kT/h. A barrier to rejoining, a change of spin or the need to line up makes the real rate lower, perhaps by powers of ten. It's the forward rate alone, in the high-pressure limit, so a small molecule at a reactor's pressure can be far slower, and a surface far faster. The rates aren't checked against measurements, and an error of 10 kJ/mol changes one 8-fold at 300 °C. The methods share their entropies, whose error can be tenfold too, and isn't in the spread.", "200 °C": {"log10_of_the_rate_per_s": {"ωB97M-V": -6.4, "PBE0-D3(BJ)": -5.9, "r²SCAN-D4": -4.7, "ωB97M(2)": -7.7}, "spread_across_methods_in_powers_of_ten": 3.0, "in_ωB97M-V": {"set_by": "the products' parting", "ΔH_kJ_per_mol": 253, "log10_of_the_prefactor_of_exp(−ΔH/RT)_per_s": 21.5}}, "300 °C": {"log10_of_the_rate_per_s": {"ωB97M-V": -1.4, "PBE0-D3(BJ)": -1.0, "r²SCAN-D4": -0.1, "ωB97M(2)": -2.5}, "spread_across_methods_in_powers_of_ten": 2.5, "in_ωB97M-V": {"set_by": "the products' parting", "ΔH_kJ_per_mol": 252, "log10_of_the_prefactor_of_exp(−ΔH/RT)_per_s": 21.5}}, "400 °C": {"log10_of_the_rate_per_s": {"ωB97M-V": 2.0, "PBE0-D3(BJ)": 2.4, "r²SCAN-D4": 3.2, "ωB97M(2)": 1.1}, "spread_across_methods_in_powers_of_ten": 2.1, "in_ωB97M-V": {"set_by": "the products' parting", "ΔH_kJ_per_mol": 251, "log10_of_the_prefactor_of_exp(−ΔH/RT)_per_s": 21.5}}}, "species": [{"species": "Ga(EtCp)3", "name": "tris(ethylcyclopentadienyl)gallium", "formula": "C21H27Ga", "spin": "singlet", "starts_relaxed": {"by the learned potential": 80, "by DFT, until clearly higher": 4}, "in_PBE0-D3(BJ)": {"bonds_to_the_centre": [{"ligand": "EtCp", "count": 1, "binds": "by 1 of its 5 possible donor atoms", "distances_Å": {"Ga–C": [2.019, 2.655, 2.682, 3.342, 3.349]}, "sum_of_those_bonds'_orders": 0.9, "relaxed_force_constant_N_per_m": 168, "ligand's_intrinsic_charge_e": -0.32}, {"ligand": "EtCp", "count": 1, "binds": "by 2 of its 5 possible donor atoms", "distances_Å": {"Ga–C": [2.043, 2.374, 2.741, 3.058, 3.239]}, "sum_of_those_bonds'_orders": 0.99, "ligand's_intrinsic_charge_e": -0.28}, {"ligand": "EtCp", "count": 1, "binds": "by 1 of its 5 possible donor atoms", "distances_Å": {"Ga–C": [2.017, 2.581, 2.685, 3.274, 3.317]}, "sum_of_those_bonds'_orders": 0.95, "relaxed_force_constant_N_per_m": 169, "ligand's_intrinsic_charge_e": -0.28}], "angles_degrees": {"EtCp–Ga–EtCp": [116, 119, 122]}, "centre's_charge_e": {"intrinsic": 0.88, "Bader": 1.3}, "dipole_moment_D": 0.31, "highest_filled_level_eV": -5.98, "orbital_gap_eV": 5.28, "zero_point_energy_kJ_per_mol": 1100.0, "entropy_at_298_K_J_per_mol_K": 674, "strongest_harmonic_infrared_bands_[cm⁻¹,km/mol]": [[755, 141], [849, 200], [873, 183], [1018, 96], [3121, 133]], "atoms_Å": "Ga 0.000 0.000 0.000; C -0.430 1.651 1.079; C -1.870 1.730 0.838; C -2.503 2.372 -0.352; C -2.382 3.893 -0.337; C -2.495 1.153 1.914; C -1.520 0.751 2.879; C -0.276 1.074 2.412; H 0.261 2.398 0.698; H -3.558 2.089 -0.390; H -2.048 1.993 -1.274; H -2.854 4.335 -1.217; H -1.335 4.201 -0.329; H -2.857 4.310 0.552; H -3.564 1.015 2.011; H -1.737 0.260 3.817; H 0.670 0.928 2.913; C -1.143 -1.667 0.293; C -0.198 -2.733 0.068; C 0.568 -3.451 1.130; C 1.349 -2.532 2.061; C -0.152 -2.966 -1.294; C -1.055 -2.100 -1.957; C -1.695 -1.318 -1.013; H -1.665 -1.488 1.227; H 1.248 -4.161 0.653; H -0.126 -4.052 1.730; H 2.089 -1.953 1.502; H 1.878 -3.101 2.827; H 0.685 -1.827 2.566; H 0.501 -3.680 -1.778; H -1.203 -2.045 -3.026; H -2.505 -0.622 -1.175; C 2.584 1.982 -0.628; C 1.643 2.294 -1.661; C 1.358 3.676 -2.156; C 0.318 3.748 -3.258; C 1.058 1.121 -2.070; C 1.579 0.026 -1.255; C 2.580 0.633 -0.393; H 3.185 2.712 -0.102; H 1.041 4.300 -1.313; H 2.296 4.123 -2.505; H -0.642 3.350 -2.921; H 0.158 4.778 -3.577; H 0.629 3.171 -4.132; H 0.327 0.997 -2.856; H 1.665 -0.988 -1.634; H 3.195 0.097 0.315"}}, {"species": "Ga(EtCp)2", "name": "bis(ethylcyclopentadienyl)gallium", "formula": "C14H18Ga", "spin": "doublet", "⟨S²⟩_in_ωB97M-V": 0.761, "starts_relaxed": {"by the learned potential": 44, "by DFT, until clearly higher": 3}, "in_PBE0-D3(BJ)": {"bonds_to_the_centre": [{"ligand": "EtCp", "count": 1, "binds": "by 1 of its 5 possible donor atoms", "distances_Å": {"Ga–C": [2.234, 2.723, 2.833, 3.351, 3.403]}, "sum_of_those_bonds'_orders": 0.84, "relaxed_force_constant_N_per_m": 38, "ligand's_intrinsic_charge_e": -0.24}, {"ligand": "EtCp", "count": 1, "binds": "by 5 of its 5 possible donor atoms", "distances_Å": {"Ga–C": [2.364, 2.401, 2.412, 2.437, 2.47]}, "sum_of_those_bonds'_orders": 1.18, "ligand's_intrinsic_charge_e": -0.24}], "angles_degrees": {"EtCp–Ga–EtCp": [121]}, "centre's_charge_e": {"intrinsic": 0.48, "Bader": 0.8}, "centre's_intrinsic_spin_population": 0.46, "dipole_moment_D": 1.32, "highest_filled_level_eV": -5.23, "orbital_gap_eV": 2.27, "zero_point_energy_kJ_per_mol": 729.3, "entropy_at_298_K_J_per_mol_K": 553, "strongest_harmonic_infrared_bands_[cm⁻¹,km/mol]": [[258, 81], [736, 75], [801, 152], [855, 52], [3123, 91]], "atoms_Å": "Ga 0.000 0.000 0.000; C 1.500 -2.343 -1.960; C 0.154 -2.244 -1.723; C -0.775 -3.315 -1.261; C -1.791 -3.726 -2.322; C -0.228 -0.878 -2.041; C 0.958 -0.206 -2.540; C 1.996 -1.095 -2.459; H 2.100 -3.227 -1.786; H -0.186 -4.185 -0.961; H -1.310 -2.989 -0.361; H -1.287 -4.097 -3.216; H -2.413 -2.880 -2.622; H -2.453 -4.511 -1.951; H -1.240 -0.574 -2.279; H 0.994 0.812 -2.898; H 3.025 -0.891 -2.719; C -1.145 2.076 -0.447; C -2.158 1.200 -0.003; C -3.349 0.768 -0.798; C -3.868 -0.619 -0.456; C -1.853 0.850 1.335; C -0.675 1.532 1.722; C -0.220 2.275 0.605; H -1.081 2.509 -1.435; H -4.154 1.497 -0.648; H -3.104 0.822 -1.863; H -4.729 -0.877 -1.075; H -3.100 -1.380 -0.613; H -4.184 -0.680 0.587; H -2.429 0.189 1.965; H -0.185 1.461 2.681; H 0.659 2.899 0.571"}}, {"species": "EtCp", "name": "ethylcyclopentadienyl radical", "formula": "C7H9", "smiles": "CCC1=CC=C[CH]1", "spin": "doublet", "⟨S²⟩_in_ωB97M-V": 0.765}], "run_times": ["search over shapes, conformers and spins, with the learned potential OrbMol-v2, 3 runs (16 to 49 atoms): 31 to 1,867 s each on 4 vCPUs (AMD EPYC).", "PBE0-D3(BJ) relaxations and vibrations, in the DFT code (49 atoms): 770 s on 32 vCPUs (AMD EPYC).", "single points in four functionals, with PBE0's charges and bond orders, in the DFT code (49 atoms): 270 s on 32 vCPUs (AMD EPYC).", "PBE0-D3(BJ) relaxations and vibrations, in the DFT code (33 atoms): 872 s on 16 vCPUs (AMD EPYC).", "single points in four functionals, with PBE0's charges and bond orders, in the DFT code (33 atoms): 235 s on 16 vCPUs (AMD EPYC).", "PBE0-D3(BJ) relaxations and vibrations, in the DFT code (16 atoms): 40 s on 8 vCPUs (AMD EPYC).", "single points in four functionals, with PBE0's charges and bond orders, in the DFT code (16 atoms): 56 s on 8 vCPUs (AMD EPYC).", "PBE0-D3(BJ) single points of the two unrelaxed fragments, in the DFT code (33 atoms): 19 s on 16 vCPUs (AMD EPYC)."]}